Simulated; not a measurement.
{"step": "Pt(PF3)* → Pt* + PF3*", "covered_by": "Si*, 16 in the cell, or 10.1 a nm²", "face": "PtSi(011)", "about": "Part of a network of reactions for the thermal atomic layer deposition of PtSi on itself. The slab was cut from the crystal at rev-vdW-DF2's lattice (a = 5.657, b = 3.626, c = 5.967 Å), and is 8.2 Å thick, with its lowest 50% of atoms held and Si outermost. In rev-vdW-DF2 it had the lowest surface energy of 37 endings of 9 low-index faces that aren't polar, each in its smallest cell, at chemical potentials midway between those of the film's equilibria with its two neighbouring solids. In rev-vdW-DF2's tests of this slab with Cl, CO and an adatom, a finer k-mesh than the energies' moved an energy of adsorption by up to 0.02 eV (1.4%), and more held layers by 0.11 eV (9.7%), where the percentages are of those energies' mean size.", "method": "Plane-wave PAW DFT in our DFT code. rev-vdW-DF2 made the structures and vibrations, from starts that learned potentials proposed, and r²SCAN+rVV10, optB88-vdW and RPBE are single points on those structures. optB88-vdW is close kin to rev-vdW-DF2, so their agreement shows little. RPBE has no dispersion, so it binds large fragments too weakly, to the slab and to each other. A star marks what is adsorbed. Energies are electronic, with no zero-point energy unless they say so. PET-MAD ran with D3 dispersion. The slab is Pt48Si48, with its lowest 48 atoms held, in a cell of 1.58 nm² by 27.5 Å, with a dipole correction. Its k-mesh is 2×2 shifted for structures and 2×2 shifted for energies, which are extrapolated from a Gaussian smearing of 0.2 eV. Each energy had a search for lower electronic states. rev-vdW-DF2's also tested for a magnet, and the other methods have spin only where it found one. In a bond or a structure the slab's atoms are marked (s) and the layer's (l), and z is from the slab's highest atom under the layer alone. Atoms count as bonded within 1.22 times the sum of their covalent radii plus 0.1 Å, and hollows of different stacking aren't told apart. Wavenumbers are with the slab held still, so by the reduced mass the stretch of a bond to one of its atoms is too low, by up to about half where that atom is much the lighter. The layer is held still too, so the stretch of a heavy atom's bond to one of its light atoms can be several times too low. The layer serves as the surface. Its atoms stay near their places in the lowest arrangement found in which all touch the slab, and none of the slab's moves by over about 1.8 Å. Each energy is taken against that layer alone. Whatever the equation names is added to the whole layer. Whether such a layer would form, or last at a process's temperature, isn't tested here. Each reactant and product is at its lowest found, in a cell of its own with the whole layer.", "the_layer_alone_in_rev-vdW-DF2": {"copies_by_their_bonds": {"Si to 2 Pt and 1 Si": 7, "Si to 1 Pt and 1 Si": 6, "Si to 1 Pt": 1, "Si to 1 Pt and 2 Si": 1, "Si to 2 Pt": 1}, "contacts_of_bonding_length_between_copies": {"Si–Si": 17}}, "search": "The learned potential PET-MAD began 18 scans and 40 guesses with the bonds half made, and refined the lowest. DFT tried 4 of its lowest paths, and a lower one may exist. Moves between sites are taken to be faster than the step.", "known_errors": ["Against 15 barriers of small molecules on Ru, Rh, Ir and NiAl, derived from measurements (three are those of functionals that match molecular beams, one of them RPBE), the mean absolute error was 0.41 eV (46% of the mean size) in rev-vdW-DF2, 0.50 (55%) in r²SCAN+rVV10, 0.35 (39%) in optB88-vdW and 0.16 (18%) in RPBE. On average rev-vdW-DF2 put the 7 from the gas 0.56 eV (77%) too low, the 5 splittings on the surface 0.29 eV (31%) too low and the 3 recombinations 0.28 eV (22%) too high. In rev-vdW-DF2, 29 differences between them of over 0.2 eV (0.87 on average) were 58% off, and 86% had the right sign. So rev-vdW-DF2 missed our pass mark (0.2 eV and 25%, with differences under 50% off and 85% right in sign). RPBE met it. Trends between faces are barely tested. No measured case had a halogen, a precursor or a large ligand, or was on Mo or a silicide.", "In all 26 whole reactions that were checked against tabulated enthalpies (of metal halides, carbonyls and RuO₄), all four methods put the way from the gaseous precursor to the film too far uphill, by a mean 1.6 to 1.9 eV a molecule (47% to 57% of the mean size). Their spread doesn't show this error, and how it's shared among the steps is unknown.", "That check is of clean faces. Among spectators only two values were checked, water's binding among O on Ru and CO's barrier to burning among O on Rh (with 0.44 of a layer, against the measured 0.5), and the mean absolute error was 0.18 eV (20% of the mean size) in rev-vdW-DF2, 0.33 (37%) in r²SCAN+rVV10, 0.18 (21%) in optB88-vdW and 0.27 (30%) in RPBE. These are too few for a pass.", "A lower arrangement may exist. A fragment that is no step's reactant has seldom had such a start.", "Of 161 random states and tops on covered faces, a search twice as long from another seed found one lower by over 0.1 eV for 29 (18%), by 1.12 eV at most, and only a higher one for 25. It found one for 1 of the 2 that had none.", "In 14 random cases with no spin in the narrower cells, VASP's r²SCAN+rVV10 gave the saddles' heights over their two ends within 0.008 eV of this program's on average (1.0% of their mean size), and 0.04 eV at worst."], "outcome": "The top is a saddle that was converged on DFT's forces, with a negative curvature along its mode. DFT relaxations from its two sides gave the structures before and after it. Those could stop at 0.05 eV/Å, so either may be a shelf and no true minimum.", "top_above_the_reactants_eV": {"covered": {"r²SCAN+rVV10": 1.8, "optB88-vdW": 1.29, "RPBE": 1.29}, "clean": {"rev-vdW-DF2": 1.55, "r²SCAN+rVV10": 1.87, "optB88-vdW": 1.48, "RPBE": 1.9}}, "top_above_the_products_eV": {"covered": {"r²SCAN+rVV10": 0.85, "optB88-vdW": 0.54, "RPBE": 0.47}, "clean": {"rev-vdW-DF2": 0.11, "r²SCAN+rVV10": 0.27, "optB88-vdW": 0.08, "RPBE": -0.1}}, "reaction_energy_eV": {"covered": {"rev-vdW-DF2": 0.78, "optB88-vdW": 0.75, "RPBE": 0.82, "signs": "agree"}, "clean": {"rev-vdW-DF2": 1.43, "r²SCAN+rVV10": 1.61, "optB88-vdW": 1.4, "RPBE": 2.0}}, "rise_of_the_top_from_the_clean_face_eV": {"r²SCAN+rVV10": -0.89, "optB88-vdW": -1.04, "RPBE": -1.06, "signs": "agree"}, "rates": {"about": "By transition-state theory, at kT/h over the highest in free energy of the top and the two sides, with no tunnelling, diffusion or count of equivalent paths. Where two fragments meet, a constant is per site, and is to be multiplied by both coverages. The adsorbate's atoms vibrate harmonically on a rigid slab, with imaginary modes and those under 50 cm⁻¹ raised to that, which understates the entropy of what is loosely bound. They leave out the layer's own vibrations and the entropy of its arrangements.", "°C": [200, 300, 400], "forward": {"rev-vdW-DF2_zero_point_change_to_the_top_eV": -0.04, "rev-vdW-DF2_prefactor_over_the_top_at_300_°C_per_s": "2.5e+13", "log10_rate_constant_per_s": {"rev-vdW-DF2": [-1.1, 1.5, 3.3], "r²SCAN+rVV10": [-5.4, -2.1, 0.3], "optB88-vdW": [0.0, 2.4, 4.1], "RPBE": [-0.1, 2.3, 4.0], "range": [5.4, 4.5, 3.8], "range_without_RPBE": [5.4, 4.5, 3.8]}}, "backward": {"rev-vdW-DF2_zero_point_change_to_the_top_eV": 0.0, "rev-vdW-DF2_prefactor_over_the_top_at_300_°C_per_s": "1.4e+12", "log10_rate_constant_per_s": {"rev-vdW-DF2": [5.7, 6.8, 7.6], "r²SCAN+rVV10": [3.1, 4.7, 5.8], "optB88-vdW": [6.4, 7.4, 8.1], "RPBE": [7.1, 8.0, 8.6], "range": [4.0, 3.3, 2.8], "range_without_RPBE": [3.3, 2.7, 2.3]}}}, "in_rev-vdW-DF2": {"apart": {"Pt(PF3)*": "Pt to 1 Pt and 4 Si", "Pt*": "Pt to 2 Pt and 4 Si", "PF3*": "no bond to the slab"}, "along_the_path": {"before": {"eV_against_the_top_on_the_structures_mesh": -1.06, "parting_Pt1–P3_Å": 2.25, "bonded": "Pt to 4 Si"}, "top": {"eV_against_the_top_on_the_structures_mesh": 0.0, "parting_Pt1–P3_Å": 3.82, "bonded": "Pt to 3 Si"}, "after": {"eV_against_the_top_on_the_structures_mesh": -0.01, "parting_Pt1–P3_Å": 3.69, "bonded": "Pt to 3 Si"}}, "at_the_top": {"bonds_to_the_slab_Å": {"Pt1–Si(l)": [2.25, 2.31, 2.36]}, "own_bonds_Å": {"F2–P3": 1.6, "P3–F4": 1.6, "P3–F5": 1.6}, "bader_charge_e": -1.36, "bader_charges_e": {"Pt1": -1.25, "F2": -0.8, "P3": 2.29, "F4": -0.8, "F5": -0.8}, "work_function_eV": {"the_layer_alone": 4.59, "with_it": 4.99}, "wavenumbers_cm-1": "13 28 33 38 53 71 91 133 142 314 324 443 759 777 788", "structure_Å": "Pt1 0.00 0.00 2.17; F2 -4.55 -2.02 4.16; P3 -3.35 -1.10 3.64; F4 -3.62 0.11 4.66; F5 -2.17 -1.79 4.47; Si(l) 1.09 -1.90 1.29; Si(l) -1.62 1.63 1.91; Si(l) 1.27 0.83 0.52"}}, "notes": ["PF3* is bound differently on the clean face (P to 1 Pt), so the two faces' values are of unlike states.", "Where a top lies below the reactants or the products, the barrier is only the rise to the higher of those."], "doubts": ["Some of these results are doubtful; see the notes after them."], "notes_on_the_results": {"doubts": ["Pt* moves an atom of the slab or the layer by 0.99 Å, so it doesn't simply lie on the face as that was cut.", "On a rigid slab the saddle has no imaginary mode, so its lowest one is left out of the rates."]}, "run_times": ["a search for a fragment's layers with the learned potential PET-MAD (124 atoms): 2,722 s on 16 vCPUs (AMD EPYC).", "anneals by molecular dynamics, and relaxations with a learned potential, and not DFT (112 atoms): 115 s on one shared H100.", "relaxations with a learned potential, and not DFT (112 atoms): 2 s on one shared H100.", "rev-vdW-DF2 relaxation of a slab in our DFT code, 5 runs (112 atoms): 131 to 296 s each on 16 vCPUs (AMD EPYC, Intel Xeon).", "rev-vdW-DF2 single point on a slab in our DFT code, with a search for lower electronic states, 4 runs (112 to 117 atoms): 41 to 562 s each on 16 vCPUs (AMD EPYC, Intel Xeon).", "a search for a fragment's poses with the learned potential PET-MAD (117 atoms): 1,354 s on 16 vCPUs (Intel Xeon).", "a search for a step's saddles with the learned potential PET-MAD (117 atoms): 1,782 s on 16 vCPUs (AMD EPYC).", "rev-vdW-DF2 search for a saddle and its ends in our DFT code, with the learned potential PET-MAD choosing the steps (117 atoms): 6,663 s on 16 vCPUs (Intel Xeon).", "r²SCAN+rVV10 single point on a slab in our DFT code, with a search for lower electronic states, 2 runs (112 to 117 atoms): 183 to 230 s each on 16 vCPUs (AMD EPYC, Intel Xeon).", "optB88-vdW single point on a slab in our DFT code, with a search for lower electronic states, 2 runs (112 to 117 atoms): 47 to 66 s each on 16 vCPUs (AMD EPYC, Intel Xeon).", "RPBE single point on a slab in our DFT code, with a search for lower electronic states, 2 runs (112 to 117 atoms): 39 to 107 s each on 16 vCPUs (Intel Xeon).", "rev-vdW-DF2 force constants of an adsorbate by finite differences in our DFT code (117 atoms): 1,020 s on 16 vCPUs (AMD EPYC)."]}